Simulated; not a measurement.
{"formula": "TlCu2TaS4", "space_group": "Ama2", "property": "refractive index and optical absorption", "method": {"name": "r²SCAN by independent particles, moved to HSE06's gap, without excitons, local fields, phonons or spin–orbit coupling", "program": "dft", "known_error": "In our tests on 54 crystals with direct gaps over 1.2 eV, it missed the refractive index measured below the gap by 3% on average, while Abbe numbers were about a quarter too high, and absorption near the edge was often only half the measured."}, "notes": ["If p, d or f levels of Tl form a band edge, spin–orbit coupling mixes them, which can brighten a weak or forbidden transition, though not one that parity forbids, and can shrink the spread between polarisations.", "The onsets share the error of HSE06's gap. In our tests on 56 compounds of Tl, Pb or Bi, HSE06 without spin–orbit coupling missed the measured gap by 0.5 eV on average, and was usually too wide.", "Coordinates of k are in the reciprocal axes of the conventional cell.", "The remaining notes are on the crystal's structure and ground state.", "r²SCAN puts Cu's and Ag's filled d levels too high, so such a compound's gap is typically 0.6 to 1.1 eV too narrow, and can close.", "With spin–orbit coupling a gap in r²SCAN is usually too narrow, so it needn't be nearer the real one than the gap without."], "caution": "Some of these results are doubtful; see the notes after them.", "structure": {"cell": {"a": 7.418, "b": 18.394, "c": 5.521}, "sites": [["Tl", "4b", 0.25, 0.1815, 0], ["Cu", "4a", 0, 0, 0.2265], ["Cu", "4b", 0.25, 0.394, 0.2084], ["Ta", "4b", 0.25, 0.3885, 0.7079], ["S", "4b", 0.25, 0.2909, 0.4539], ["S", "4b", 0.25, 0.493, 0.4715], ["S", "8c", 0, 0.106, 0.4525]], "relaxed_in": "r²SCAN", "starting_structure": "a measured one from the Crystallography Open Database"}, "values": {"refractive_index_at_long_wavelengths": 2.49, "electronic_permittivity": 6.22, "refractive_index_at_589_nm": 2.68, "refractive_index_at_589_nm_by_polarisation": {"along a": 2.64, "along b": 2.65, "along c": 2.76}, "birefringence_at_long_wavelengths": 0.11, "birefringence_at_589_nm": 0.126, "abbe_number": 9.1, "onset_of_direct_absorption_at_1_per_μm_eV": 2.91, "onset_above_band_gap_eV": 0.16, "onset_of_direct_absorption_at_10_per_μm_eV": 3.31, "direct_absorption_at_589_nm_per_μm": 0, "efficiency_of_an_ideal_solar_cell_0.5_μm_thick_by_direct_absorption_percent": 5.7}, "ground_state": {"method": "r²SCAN", "program": "dft", "energy_above_hull_meV_per_atom": 0, "magnetic_order": "none"}, "notes_on_the_results": {"notes": ["Every transition is moved up by 0.75 eV, which makes the least direct gap 2.78 eV, as in HSE06. The band gap in HSE06 is 2.75 eV, and without phonons nothing is absorbed between the two.", "The transition across r²SCAN's least direct gap, at the zone-boundary point k = (0, 0.5, 0.5), is weak: its Kane energy 2|p|²/m is 0.07 eV, as a mean over polarisations (0.22 along a, 0.00 along b and 0.00 along c). The first transition at that point whose mean Kane energy is 1 eV or more lies 1.40 eV higher.", "Some polarisation reaches 1 per μm at 2.81 eV, and at 3.03 eV all of them do, a spread of 0.22 eV. By axis, it is first reached at 2.81 eV along a, 2.92 eV along b and 3.03 eV along c.", "Up to 10 eV, the mean ε₂, smoothed, has peaks of 8.5 at 4.4 eV and 7.0 at 7.0 eV.", "Sunlight (AM1.5G) offers 3.6 mA/cm² above the band gap of 2.75 eV, of which a film 500 nm thick on a mirror, with no reflection at its front, absorbs 2.5. With only the radiative loss of a perfect absorber with that gap, a film's efficiency would be 5.7%.", "Spin–orbit coupling, which is left out, narrows the least direct gap by 0.30 eV, and may move the onsets by as much. The Abbe number would be lower, with the edge so near to blue light."]}, "run_times": {"this_property": ["HSE06 single point with band energies (16 atoms, 36 k-points, bands at 4 k-points): 56 s on 16 vCPUs (AMD EPYC).", "r²SCAN single point with independent-particle optics, 2 runs (16 atoms, 48 k-points): 40 s (1 k-point for the optics, 38 empty bands) and 14 min (80 empty bands) on 4 vCPUs (AMD EPYC).", "Together these used 72 vCPU-minutes."]}}